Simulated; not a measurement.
{"formula": "La4IrIn", "space_group": "C2/c", "property": "relaxed structure and formation energy", "method": {"name": "r²SCAN", "program": "dft", "known_error": "On alloys and other crystals with few anions or none in our tests, it missed measured formation enthalpies by 0.05 eV per atom and volumes by 1.5% on average. Its competing phases and elements may have used any of our builds. Put on one zero, their energies agreed within 0.13 meV per atom in nine of ten, but about one magnetic run in fifty ended in another state."}, "notes": ["DFT took every step of the relaxation. No distortion of lower symmetry was looked for, except any that an order of spins or orbitals brings, so the crystal may be unstable against one.", "The values with spin–orbit coupling rest on a further run, with no atom moved and the spins started along c. All the others leave it out.", "The hull is built from a list of measured and predicted phases of these elements, in the same method. Most of those were relaxed by a learned potential and then loosely by DFT, which in a few left the potential's cell as it was.", "In our tests the cohesive energies of 22 transition metals missed by 0.4 eV per atom on average, and a compound carries its elements' errors in proportion.", "The states at the Fermi level are averaged over about 0.1 eV.", "A label such as La1 counts that element's sites, in the structure's order.", "The formation energy is relative to double hcp La, fcc Ir and tetragonal In."], "caution": "Some of these results are doubtful; see the notes after them.", "structure": {"cell": {"a": 9.071, "b": 14.647, "c": 6.255, "beta": 114.22}, "sites": [["La", "8f", 0.1141, 0.1823, 0.0738], ["La", "8f", 0.2268, 0.4316, 0.347], ["Ir", "4e", 0, 0.0019, 0.25], ["In", "4e", 0, 0.6219, 0.25]], "relaxed_in": "r²SCAN", "before_relaxation": {"source": "a guess, made by putting other elements into a known structure and scaling its cell", "space_group": "C2/c", "cell": {"a": 9.131, "b": 14.667, "c": 6.387, "beta": 119.02}, "sites": [["La", "8f", 0.1205, 0.1884, 0.0835], ["La", "8f", 0.2294, 0.436, 0.3322], ["Ir", "4e", 0, 0.0076, 0.25], ["In", "4e", 0, 0.6227, 0.25]]}}, "values": {"formation_energy_eV_per_atom": -0.546, "energy_above_hull_meV_per_atom": 64, "cohesive_energy_eV_per_atom": 4.75, "band_gap_eV": 0.0, "states_at_fermi_level_per_eV_per_atom": 0.74, "unenhanced_sommerfeld_coefficient_mJ_per_K2_per_mol_of_atoms": 1.75, "density_g_per_cm3": 7.56, "volume_Å3_per_atom": 31.58, "magnetic_order": "ferromagnetic", "kind_of_order_is_decided_in_this_method": false, "net_moment_μB_per_formula_unit": 0.6, "formation_energy_with_spin_orbit_eV_per_atom": -0.542, "band_gap_with_spin_orbit_eV": 0.0, "states_at_fermi_level_with_spin_orbit_per_eV_per_atom": 0.74, "dimensions_of_bonding": 3, "is_polar": false, "nearest_neighbours_Å": {"La–Ir": 2.88, "La–In": 3.33}, "neighbours": {"La1": "2 Ir at 3.19 and 3.28 Å, 2 In at 3.33 and 3.42 Å and 8 La at 3.57 to 3.98 Å", "La2": "2 Ir at 2.88 and 2.97 Å (65° apart), 3 In (1 at 3.37, 1 at 3.53 and 1 at 3.93 Å) and 8 La at 3.61 to 3.98 Å", "Ir": "8 La at 2.88 to 3.28 Å and 2 Ir at 3.13 Å", "In": "10 La at 3.33 to 3.93 Å"}, "lowest_mixture_of_other_formulas": [{"formula": "La8IrIn3", "space_group": "P6_3mc", "share_of_atoms": 0.571, "formation_energy_eV_per_atom": -0.574, "structure_is_by_analogy": true}, {"formula": "La7Ir3", "space_group": "P6_3mc", "share_of_atoms": 0.238, "formation_energy_eV_per_atom": -0.635, "structure_is_from": "the Materials Project"}, {"formula": "La5Ir2In", "space_group": "I4/mcm", "share_of_atoms": 0.191, "formation_energy_eV_per_atom": -0.686, "structure_is_by_analogy": true}], "energy_above_that_mixture_meV_per_atom": 64}, "notes_on_the_results": {"notes": ["A rougher run with slight opposed spins ended close enough in energy to parallel spins that those may not be the lowest, so the kind of order isn't decided.", "Started from a learned potential's guess instead, DFT relaxes the crystal into another form, which isn't clearly lower.", "Another structure of this formula, one built by analogy with a form of Gd₄IrIn, in space group F-43m, lies 60 meV per atom below the crystal. That structure has a formation energy of −0.606 eV per atom and 30.7 Å³ per atom, and is listed with 24 atoms in its primitive cell. On its own mesh of k-points, that structure's gap is zero in r²SCAN.", "DFT often gives a metal weak moments that the real one lacks, so this one's may not be real."]}, "run_times": {"relaxation_and_ground_state": ["The learned potential PET-MAD, first guess at the structure, which DFT may not use (12 atoms): 17 s on 4 vCPUs (AMD EPYC).", "r²SCAN single point, 4 runs (12 atoms): from 16 s (80 k-points, light settings) to 57 s (24 k-points, spin-polarised) on 4 vCPUs (Intel Xeon), summing to 2.4 min.", "r²SCAN single point, 19 runs: from 19 s (12 atoms, 252 k-points) to 4.8 min (12 atoms, 288 k-points, spin-polarised) on 16 vCPUs (Intel Xeon), summing to 22 min.", "r²SCAN relaxation, 6 runs (12 atoms): from 22 s (105 k-points, 7 steps) to 6.1 min (105 k-points, spin-polarised, 8 steps) on 16 vCPUs (Intel Xeon), summing to 14 min.", "r²SCAN single point with band energies (12 atoms, 288 k-points, bands at 184 k-points, spin-polarised): 2.5 min on 16 vCPUs (Intel Xeon).", "r²SCAN single point with density of states (12 atoms, 63 k-points, 504-point k-mesh for the density of states, spin-polarised): 54 s on 16 vCPUs (Intel Xeon).", "r²SCAN+SOC single point with density of states (12 atoms, 63 k-points, 504-point k-mesh for the density of states): 4.4 min on 16 vCPUs (Intel Xeon).", "Together these used 12 vCPU-hours."]}}